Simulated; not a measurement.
{"formula": "Y3NiAlS7", "space_group": "P6_3", "property": "surface energy and band edges", "of": {"face": "(1 0 -1 0)", "termination": "half a plane of Ni, with S at 0.75 Å beneath it as cut"}, "method": {"name": "r²SCAN on a slab", "program": "dft"}, "notes": ["The cut leaves half of one plane on each side, and a face that ends in a whole plane can have very different values.", "The cut breaks 10.2 Ni–S (2.42 to 2.51 Å) and 10.2 Y–S (2.76 to 2.99 Å) bonds per nm², for the two new faces together.", "The slab is bare and stoichiometric. A learned potential (PET-OMat) chose its cut and starting positions, from which r²SCAN relaxed it.", "The remaining notes are on the crystal's structure and ground state.", "r²SCAN can choose the wrong magnetic order, or give one to a crystal that really has none."], "caution": "Some of these results are doubtful; see the notes after them.", "structure": {"cell": {"a": 9.578, "c": 6.148}, "sites": [["Y", "6c", 0.1545, 0.3769, 0], ["Ni", "2a", 0, 0, 0.3337], ["Al", "2b", "1/3", "2/3", 0.4258], ["S", "2b", "1/3", "2/3", 0.7883], ["S", "6c", 0.0907, 0.5694, 0.2717], ["S", "6c", 0.1003, 0.2314, 0.5945]], "relaxed_in": "r²SCAN", "starting_structure": "a calculated one from the Materials Project", "slab": {"atoms": 48, "thickness_A": 16.6, "surface_cell": {"a": 6.15, "b": 9.58, "gamma": 90.0}}}, "values": {"surface_energy_J_per_m2": null, "ionisation_energy_eV": null, "electron_affinity_eV": null}, "ground_state": {"method": "r²SCAN", "program": "dft", "energy_above_hull_meV_per_atom": 4, "magnetic_order": "antiferromagnetic"}, "notes_on_the_results": {"notes": ["Those differ slightly, which adds to the error of any difference between the runs, and can by itself fail a check.", "More than 3.5 Å below the face, neighbouring atoms move 0.6 Å against each other as the slab relaxes, so it may no longer be a piece of this crystal. So its figures are unreliable, and none is given as a value.", "The remaining notes are on the crystal's structure and ground state.", "Without a U, the gap in r²SCAN of a compound with moments on an open d shell can be several times too narrow."], "on_the_method": {"known_error": "None applies, since it gives no value."}}, "run_times": {"this_property": ["The learned potential PET-OMat, first guess at the structure, which DFT may not use (24 atoms): 12 s on 4 vCPUs (AMD EPYC).", "The learned potential PET-OMat, screening and relaxations of candidate slabs, 5 runs: from 55 s (at most 96 atoms, 1 face) to 6.2 min (at most 96 atoms, 12 faces) on 16 vCPUs, summing to 14 min.", "r²SCAN single point, 18 runs (spin-polarised): from 20 s (24 atoms, 54 k-points) to 22 min (72 atoms, 54 k-points, cell with vacuum) on 16 vCPUs, summing to 68 min.", "r²SCAN single point, 2 runs (120 atoms, 30 k-points, spin-polarised, cell with vacuum): 11 to 17 min each on 32 vCPUs (Intel Xeon).", "r²SCAN single point (24 atoms, 28 k-points, spin-polarised): 75 s on 4 vCPUs (Intel Xeon).", "r²SCAN relaxation in a fixed cell, 3 runs (spin-polarised, cell with vacuum): from 74 s (72 atoms, 16 k-points, 5 steps) to 3.9 min (48 atoms, 6 k-points, 7 steps) on 16 vCPUs, summing to 8.3 min.", "r²SCAN single point (72 atoms, 9 k-points, spin-polarised, cell with vacuum): 8.2 min on 32 vCPUs (Intel Xeon).", "r²SCAN relaxation in a fixed cell (48 atoms, 4 k-points, spin-polarised, cell with vacuum, 6 steps): 7.5 min on 16 vCPUs (Intel Xeon).", "r²SCAN single point with band energies, 2 runs (36 k-points, spin-polarised): 23 s (24 atoms, bands at 1 k-point) and 1.8 min (72 atoms, bands at 6 k-points, cell with vacuum) on 16 vCPUs.", "HSE06 single point with band energies (24 atoms, 36 k-points, bands at 3 k-points, spin-polarised): 2.7 min on 16 vCPUs (AMD EPYC).", "HSE06 single point (48 atoms, 9 k-points, spin-polarised, cell with vacuum): 34 min on 16 vCPUs (Intel Xeon).", "Together these used 56 vCPU-hours.", "These runs were for 7 cuts of its faces together."]}}